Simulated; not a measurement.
{"formula": "Ag3PSe4", "space_group": "P-43n", "property": "dielectric response", "method": {"name": "r²SCAN perturbation theory, at 0 K", "program": "dft"}, "notes": ["In our tests on crystals that have gaps under 1.5 eV and no Pb or Bi, the electronic permittivity was up to 40% off.", "The indices and the reflectance, at normal incidence, hold well below the gap and above the vibrations, and the polarisability is by Clausius and Mossotti's relation.", "Tensors have x along a and y in the plane of a and b, and a Born tensor is that of the atom at its site's listed position, with a row for each direction of the field.", "The listed frequencies are harmonic, at Γ and transverse, with each degenerate set given once, and a negative one is imaginary. Stability away from Γ wasn't calculated.", "The static permittivity is for a cell that keeps its shape, so it leaves out any part from a piezoelectric strain.", "The remaining notes are on the crystal's structure and ground state.", "r²SCAN puts Cu's and Ag's filled d levels too high, so such a compound's gap is typically 0.6 to 1.1 eV too narrow, and can close."], "caution": "Some of these results are doubtful; see the notes after them.", "values": {"static_permittivity": 13.2, "electronic_permittivity": 8.31, "ionic_permittivity": 4.9, "refractive_index": 2.88, "principal_refractive_indices": [2.883, 2.883, 2.883], "birefringence": 0.0, "reflectance_below_the_gap": 0.235, "electronic_polarisability_Å3_per_formula_unit": 32.4, "static_permittivity_tensor": [[13.2, 0, 0], [0, 13.2, 0], [0, 0, 13.2]], "electronic_permittivity_tensor": [[8.31, 0, 0], [0, 8.31, 0], [0, 0, 8.31]], "born_charges_e": [{"site": "Ag", "mean": 1.32, "tensor": [[0.76, 0, 0], [0, 1.59, 0.14], [0, -0.14, 1.59]]}, {"site": "P", "mean": 2.48}, {"site": "Se", "mean": -1.61, "tensor": [[-1.61, -0.59, -0.2], [-0.2, -1.61, -0.59], [-0.59, -0.2, -1.61]]}], "infrared_active_frequencies_cm-1": [35, 59, 77, 113, 169, 385], "permittivity_that_each_adds": [1.18, 0.49, 1.88, 0.63, 0.21, 0.5], "other_optical_frequencies_cm-1": [-19, 20, 33, 58, 122, 130, 132, 140, 161, 220, 222, 412], "highest_polar_longitudinal_frequency_cm-1": 397}, "structure": {"cell": {"a": 7.259}, "sites": [["Ag", "6c", 0.25, 0.5, 0], ["P", "2a", 0, 0, 0], ["Se", "8e", 0.1773, 0.1773, 0.1773]], "relaxed_in": "r²SCAN", "starting_structure": "a calculated one from the Open Quantum Materials Database"}, "ground_state": {"method": "r²SCAN", "program": "dft", "energy_above_hull_meV_per_atom": 31, "magnetic_order": "none"}, "notes_on_the_results": {"notes": ["The k-mesh may be coarse for the vibrations. It wasn't refined further, since a small error in their forces would change the static permittivity by under 4%.", "The least direct gap is only 0.41 eV in r²SCAN, whose gaps are usually too narrow, so the electronic permittivity and the figures that grow with it may be too large. In our tests r²SCAN's ε∞ was 7% above measurement in GaAs, but 29% in Cu₂O, whose band edge has d states.", "Of the 4.90 that the ions add to the mean permittivity, 1.88 comes from the vibration at 77 cm⁻¹ (kinetic energy 51% Ag and 43% Se), 1.18 from that at 35 cm⁻¹ (92% Ag) and 0.63 from that at 113 cm⁻¹ (50% Ag and 48% Se).", "The lowest optical vibration's kinetic energy is 100% Ag, and the highest one's 83% P and 16% Se.", "The lowest frequency is too near zero to tell whether the crystal would distort, since for such a vibration a real one under 20 cm⁻¹ can't be told from an imaginary one.", "The remaining notes are on the crystal's structure and ground state.", "Another structure of this formula, one from the Materials Project in space group Pmn2_1, lies 28 meV per atom below the crystal."], "on_the_method": {"known_error": "In our tests against measurements, in r²SCAN, electronic permittivities over 5, in transition metals' compounds, were typically 16% too high (12 crystals), and static ones under 20 in those compounds were 13% off (10, mostly measured at room temperature)."}}, "run_times": {"this_property": ["r²SCAN DFPT Γ-point phonons, permittivity and Born charges with their ground state (16 atoms, 5×5×5 k-mesh, further k-points of its own for the field's response): 4.0 min on 16 vCPUs (AMD EPYC)."]}}